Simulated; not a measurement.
{"formula": "NiPtZn2", "space_group": "I4/mmm", "property": "orbital make-up of the electronic states", "method": {"name": "r²SCAN, with Löwdin's projections of the states", "program": "our DFT code", "known_error": "In our tests on 61 crystals, our DFT code and VASP agreed within 0.05 eV on a centre and 1 point on a share nine times in ten, but another choice of orbitals often changes a share by 10 to 60% of itself, and typically moves a centre by 0.1 eV, or by 0.3 for an early metal's d and 0.7 for a metal's p."}, "notes": ["Our DFT code projects the states on free atoms' orbitals, made orthogonal by Löwdin's method, and our own script averages over energy, so counts and shares are approximate.", "A shell's centre is the mean energy of the middle 80% of its filled states, over all its element's atoms, and its marks are the means around their 10% and 90% points. Its count includes its share of the bonds, so a formally empty shell has one too.", "In our tests against measurement (in arXiv:1505.05245 and arXiv:2007.11150), r²SCAN put the d states of Zn and Cd 1.6 to 3.2 eV too high.", "Energies are from the Fermi level, and states are counted down to −12 eV, or −17 for Zn 3d. A shell may have gaps between its marks, so its centre is a mean and needn't be a level. Weight in a distant band can pull a mark far out, and the centre too.", "Densities of states are of both spins, and are converged to about 5%, except beside narrow peaks and in dips. Those at the Fermi level are averaged over about 0.1 eV, so beside a steep edge they take in its tail.", "These states are calculated without spin–orbit coupling, which would split Pt 5d."], "caution": "Some of these results are doubtful; see the notes after them.", "structure": {"cell": {"a": 3.891, "c": 6.853}, "sites": [["Ni", "2a", 0, 0, 0], ["Pt", "2b", 0, 0, 0.5], ["Zn", "4d", 0, 0.5, 0.25]], "relaxed_in": "r²SCAN", "starting_structure": "a calculated one from the Open Quantum Materials Database"}, "values": {"filled_shells": {"Ni 3d": {"electrons_per_atom": 9.1, "centre_eV": -1.45, "lower_mark_eV": -3.3, "upper_mark_eV": -0.8}, "Pt 5d": {"electrons_per_atom": 9.3, "centre_eV": -3.64, "lower_mark_eV": -6.3, "upper_mark_eV": -1.6}, "Zn 3d": {"electrons_per_atom": 10.0, "centre_eV": -7.42, "lower_mark_eV": -7.9, "upper_mark_eV": -6.4}}, "states_at_the_fermi_level_per_eV_per_atom": 0.28, "mean_states_per_eV_per_atom_in_ranges_from_the_fermi_level": {"−1.5 to 0 eV": 1.31, "−0.3 to 0 eV": 0.32, "0 to 0.3 eV": 0.24, "0 to 1.5 eV": 0.3}, "shares_at_the_fermi_level_percent": {"Ni 3d": 40, "Pt 5d": 15, "Zn 3d": 2, "the rest": 43}, "states_at_the_fermi_level_per_eV_per_atom_of_its_element": {"Ni 3d": 0.45, "Pt 5d": 0.17, "Zn 3d": 0.009}}, "ground_state": {"method": "r²SCAN", "program": "our DFT code", "energy_above_hull_meV_per_atom": 0, "magnetic_order": "none"}, "notes_on_the_results": {"notes": ["Within 1.5 eV of the Fermi level the density of states, per eV and atom and averaged over about 0.1 eV, is highest (3.49) at −1.15 eV. It stays above half of that from −1.43 to −0.98 eV. Within 1.5 eV of the Fermi level it is lowest (0.22) at +0.30 eV.", "The rest of the states lies in shells that aren't named, such as most elements' outer s, or in no orbital, as between the atoms. At the Fermi level it is so large that the named shells are a poor description. Most metals' empty p shells aren't projected on, so their neighbours' counts and shares take in part of that weight."]}, "run_times": {"this_property": ["Our DFT code, r²SCAN single point with density of states (4 atoms, 11×11×11 k-mesh, 19×19×19 k-mesh for the density of states): 24 s on 4 vCPUs (AMD EPYC)."]}}